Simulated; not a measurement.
{"formula": "CoGa", "space_group": "P2_1", "property": "magnetic ground state among collinear orders", "method": {"name": "r²SCAN", "program": "dft", "known_error": "On metals of V to Ni other than oxides and halides in our tests, it told rightly whether a magnet has a net moment or is an antiferromagnet in 82 of 96, made strong magnets' net moments 14% too large on average, and gave moments to 13 of 22 that have no magnetic order. Its competing phases and elements may have used any of our builds. Put on one zero, their energies agreed within 0.13 meV per atom in nine of ten, but about one magnetic run in fifty ended in another state."}, "notes": ["The moments are spins alone, and a site's is that within a sphere whose radius is about 0.4 of its atom's shortest bond.", "A label such as Co2 counts that element's sites, in the structure's order.", "r²SCAN puts the magnetic metals Cr, Fe and Co too low in energy beside many of their compounds, so one that has been made can seem unstable, most of all where that element is among its competing phases.", "Plain r²SCAN's moments in the antiferromagnetic metals that we tested were about right where the measured ones are large, but 1 to 2 μB too high where those are about 2 μB or less. Plain r²SCAN also gives moments, small or large, to many metals that have no magnetic order."], "caution": "Some of these results are doubtful; see the notes after them.", "structure": {"cell": {"a": 4.64, "b": 4.567, "c": 4.661, "beta": 90.84}, "sites": [["Co", "2a", 0.094, 0, 0.3757], ["Co", "2a", 0.3859, 0.2157, 0.8532], ["Ga", "2a", 0.101, 0.521, 0.1427], ["Ga", "2a", 0.4199, 0.7049, 0.6583]], "relaxed_in": "r²SCAN", "starting_structure": "a calculated one from the Alexandria database"}, "values": {"magnetic_order": "antiferromagnetic", "kind_of_order_is_decided_in_this_method": false, "net_moment_μB_per_formula_unit": 0.0, "site_moments_μB": {"Co2": [0.95, -0.95], "Co1": [1.29, -1.29]}, "list_of_orders": [{"order": "parallel spins", "energy_meV_per_magnetic_atom": 0}, {"order": "the ground state's order (spins opposed in 1/3 of the Co–Co pairs at 2.83 Å, 2/3 at 4.15 Å and 2/3 at 4.48 Å)", "energy_meV_per_magnetic_atom": 13.5}, {"order": "spins opposed in 1/3 of the Co–Co pairs at 2.83 Å, 2/3 at 4.15 Å and 1/3 at 4.48 Å", "energy_meV_per_magnetic_atom": 30}, {"order": "spins opposed in 2/3 of the Co–Co pairs at 2.83 Å, 2/3 at 4.15 Å and 2/3 at 4.48 Å", "energy_meV_per_magnetic_atom": 43}]}, "ground_state": {"method": "r²SCAN", "program": "dft", "energy_above_hull_meV_per_atom": 84}, "notes_on_the_results": {"notes": ["By their coarse meshes of k-points, the list's energies can be several meV off.", "The crystal's relaxation began in space group P2_13 with 8 atoms in the primitive cell, and didn't keep that symmetry.", "The crystal lies 84 meV per atom above another structure of this formula, a measured one (COD 1540151) in space group Pm-3m.", "The magnetic order is undecided, since the lowest states are too close to rank with confidence. One of them has a net moment of 1.0 μB per formula unit, and the values are for another. Spins are parallel out to 2.71 Å, and opposed in all of the Co1–Co2 pairs at 2.77 Å and in none of the Co2–Co2 pairs at 2.86 Å.", "This is the lowest state found from nine collinear starts. The list's distances and energies, per Co, are from rougher runs with fewer k-points, on the structure relaxed from parallel spins. With the two compared states relaxed and with the full k-points, this state lies 2.2 meV per Co below parallel spins. The list leaves out further states, from +51 up.", "This order ends lower than in the list, after a relaxation that strains the crystal by up to 1.6% and shifts atoms by up to 0.10 Å."]}}